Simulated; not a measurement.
{"formula": "Ag2AuNpO6", "space_group": "C2/m", "property": "spin–orbit splittings at the band edges", "method": {"name": "r²SCAN with spin–orbit coupling", "program": "dft", "known_error": "In our tests on 11 semiconductors with no atom heavier than tellurium, r²SCAN's split-off energies were typically 5% under the measured ones (in Carrier and Wei, arXiv:cond-mat/0403409), while its gaps are usually too narrow, and its spin splittings have had only one test against measurement (Sakano et al., arXiv:1205.3005)."}, "notes": ["The bands, and so the gap, were made self-consistent with spin–orbit coupling, with no atom moved.", "The crystal has an inversion, which with time reversal keeps every level twofold, so no band's spins are split.", "Coordinates of k are in the reciprocal axes of the conventional cell.", "The remaining notes are on the crystal's structure and ground state.", "Where empty 5f levels set the gap, that in r²SCAN can be far narrower than a hybrid functional's, and we haven't tested it against measurement."], "values": {"r²SCAN_gap_without_the_coupling_eV": 0.3, "r²SCAN_gap_with_the_coupling_eV": 0.24, "valence_top_at": "Γ", "conduction_bottom_at": "zone-boundary point k = (0, 0, 0.5)", "valence_spin_splitting_meV": 0, "valence_spin_splitting_coefficient_α_eV_Å": 0, "conduction_spin_splitting_meV": 0, "conduction_spin_splitting_coefficient_α_eV_Å": 0}, "structure": {"cell": {"a": 10.663, "b": 5.697, "c": 4.963, "beta": 111.95}, "sites": [["Ag", "4i", 0.2265, 0, 0.7032], ["Au", "2a", 0, 0, 0], ["Np", "2d", 0, 0.5, 0.5], ["O", "4i", 0.3383, 0, 0.1874], ["O", "8j", 0.0831, 0.235, 0.3104]], "relaxed_in": "r²SCAN", "starting_structure": "a calculated one from the Alexandria database"}, "ground_state": {"method": "r²SCAN", "program": "dft", "energy_above_hull_meV_per_atom": 31, "magnetic_order": "none"}, "notes_on_the_results": {"notes": ["Without the coupling, neither edge is a threefold level that lies clear of the other bands, so no split-off energy is given."]}, "run_times": {"this_property": ["r²SCAN+SOC single point with band energies (10 atoms, 120 k-points, with a search for the band edges over many further k-points): 1.7 min on 16 vCPUs (Intel Xeon)."]}}